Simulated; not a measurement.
{"formula": "C15H9I2N", "space_group": "P-1", "property": "Bader charges", "method": {"name": "r²SCAN+rVV10, with Bader's analysis of the density", "program": "our DFT code", "known_error": "In our tests on over 100 crystals, our DFT code's and VASP's mean charges of an element differed by 0.01 e in the median, and by about 0.3 e at most, in perchlorates, where our DFT code's match a calculation with all the electrons."}, "notes": ["Sites are numbered by element in the order of the structure's list, and are given only where an element's atoms differ by 0.05 e or more.", "A Bader charge is not an oxidation state: in a salt it's usually smaller, and in an alloy it also counts how the atoms share the space.", "Our own script averages the atoms' charges, and gives any maximum of the density on a bond between two like atoms of a non-metal or metalloid to those atoms.", "The values leave out spin–orbit coupling.", "The remaining notes are on the crystal's structure and ground state.", "In a crystal of molecules, the gap in r²SCAN+rVV10 was typically 35 to 45% narrower than by G₀W₀ in our tests."], "values": {"mean_charges_e": {"C": 0.03, "H": 0.06, "N": -1.31, "I": 0.15}, "charges_of_unlike_sites_e": {"C1": 0.05, "C2": 0.01, "C3": -0.03, "C4": -0.03, "C5": -0.25, "C6": -0.03, "C7": -0.02, "C8": -0.03, "C9": -0.04, "C10": 0.51, "C11": 0.51, "C12": -0.04, "C13": -0.04, "C14": -0.04, "C15": -0.02, "I1": 0.19, "I2": 0.1}, "mean_basin_volumes_Å3": {"C": 10.6, "H": 6.8, "N": 16.2, "I": 45.8}}, "structure": {"cell": {"a": 7.977, "b": 9.525, "c": 10.103, "alpha": 105.12, "beta": 97.01, "gamma": 113.4}, "sites": [["C", "2i", 0.0234, 0.2637, 0.3124], ["C", "2i", 0.0392, 0.2107, 0.5364], ["C", "2i", 0.036, 0.8286, 0.3513], ["C", "2i", 0.0663, 0.1483, 0.7534], ["C", "2i", 0.0556, 0.7639, 0.5767], ["C", "2i", 0.0784, 0.5763, 0.8108], ["C", "2i", 0.0785, 0.7233, 0.8132], ["C", "2i", 0.1752, 0.5661, 0.9289], ["C", "2i", 0.1784, 0.8603, 0.9349], ["C", "2i", 0.2086, 0.2755, 0.3254], ["C", "2i", 0.223, 0.2232, 0.5333], ["C", "2i", 0.2482, 0.1632, 0.7505], ["C", "2i", 0.2742, 0.7027, 0.0501], ["C", "2i", 0.2772, 0.8504, 0.0527], ["C", "2i", 0.3249, 0.1995, 0.6425], ["H", "2i", 0.0064, 0.1194, 0.8391], ["H", "2i", 0.0007, 0.47, 0.7164], ["H", "2i", 0.1767, 0.8412, 0.349], ["H", "2i", 0.1709, 0.4505, 0.9272], ["H", "2i", 0.178, 0.9748, 0.9383], ["H", "2i", 0.3281, 0.1448, 0.8336], ["H", "2i", 0.3463, 0.692, 0.1423], ["H", "2i", 0.3555, 0.9584, 0.1461], ["H", "2i", 0.4639, 0.2098, 0.6371], ["N", "2i", 0.3043, 0.2578, 0.4277], ["I", "2i", 0.319, 0.7621, 0.5755], ["I", "2i", 0.3521, 0.3351, 0.1686]], "relaxed_in": "r²SCAN+rVV10", "starting_structure": "a measured one from the Crystallography Open Database"}, "ground_state": {"method": "r²SCAN+rVV10", "program": "our DFT code", "energy_above_hull_meV_per_atom": 260, "magnetic_order": "none"}, "run_times": {"this_property": ["Our DFT code, r²SCAN+rVV10 single point with Bader charges (54 atoms, 60 k-points): 33 s on 16 vCPUs (AMD EPYC)."]}}